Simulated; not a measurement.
{"formula": "V3Ni", "space_group": "Pm-3n", "property": "dilute substitutional solute", "of": {"solute": "Mg"}, "method": {"name": "r²SCAN supercell, relaxed in a fixed cell and corrected for its strain", "program": "dft", "known_error": "In pure non-magnetic metals, plain r²SCAN missed 22 measured heats of solution by 0.13 eV on average and up to 0.5, 32 changes of volume by 0.6 Å³ and up to 3.8, with transition metals' the worst, and 18 bindings with a vacancy by 0.07 eV and up to 0.2, and all three heats at saturation were 0.3 to 0.7 eV too high; no compound was checked; no magnet was checked in this functional."}, "notes": ["One atom of Mg took the place of one of V or Ni in an antiferromagnetic supercell of 64 atoms that repeats every 9.3 Å, and the atoms were relaxed in the fixed cell. Each of three unlike sites was calculated."], "caution": "The crystal's structure or ground state is in some doubt; see the notes after the results.", "values": {"replaces": "V", "heat_of_solution_from_its_element_eV": 1.25, "chemical_potential_of_the_replaced_atom_for_that_heat_from_its_element_eV": -0.13, "heat_of_solution_at_saturation_eV": 1.28, "change_of_volume_Å3_per_solute_atom": 3.2}, "structure": {"cell": {"a": 4.641}, "sites": [["V", "6c", 0.25, 0, 0.5], ["Ni", "2a", 0, 0, 0]], "relaxed_in": "r²SCAN", "starting_structure": "a calculated one from the Materials Project"}, "ground_state": {"method": "r²SCAN", "program": "dft", "energy_above_hull_meV_per_atom": 0, "magnetic_order": "antiferromagnetic"}, "notes_on_the_results": {"notes": ["Its heat of solution on V is 1.25 eV, counted from hcp Mg (space group P6_3/mmc). That is for the growth of the host that favours the solute most, with a chemical potential, counted from the element at 0 K, of −0.13 eV for V, in equilibrium with solid V₃Ni₂ from the Materials Project. The heat would be 1.29 eV on V and 1.81 eV on Ni, in the growth that favours each. So those differences needn't be site preferences. The Mg prefers the site of V to that of Ni by 0.96 eV where the host is grown poorest in V, and the site of V to that of Ni by 0.43 eV where it is poorest in Ni. At saturation the heat on V is 1.28 eV, with chemical potentials, counted from the elements at 0 K, of 0.00 eV for Mg and −0.10 eV for V, in equilibrium with elemental Mg and solid Mg₂Ni from the Materials Project. The higher the heat at saturation, the less dissolves.", "With the Mg on V, relaxing moves the nearest atoms: 2 V by 0.17 Å outwards; 4 Ni by 0.03 Å outwards. The Mg stays on the site, and as nearest neighbours has 10 V at 2.49 to 2.85 Å and 4 Ni at 2.63 Å. By the cell's stress and the host's bulk modulus, each atom of Mg would swell the crystal by 3.2 Å³, or 26% of a mean atom's volume. The Mg itself has next to no moment. The cell has a net moment of 1.09 μB.", "On V the Mg would change the volume by +3.2 Å³, and has 10 V at 2.49 to 2.85 Å and 4 Ni at 2.62 Å. On Ni it would change the volume by +7.4 Å³, and has 12 V at 2.68 Å.", "No site between the atoms was calculated. Each cell was relaxed again after the Mg had been pushed 0.3 Å off its place, so that no symmetry could hold it. That gained no more than 0.02 eV. A lower form may still have been missed. Zero-point motion and the entropy of vibrations are left out.", "The remaining notes are on the crystal's structure and ground state.", "DFT often gives a metal weak moments that the real one lacks, so this one's may not be real."]}, "run_times": {"this_property": ["Choice of a supercell: 3 s on 16 vCPUs (AMD EPYC).", "r²SCAN single point, 6 runs (spin-polarised): from 28 s (8 atoms, 2,048 k-points) to 21 min (64 atoms, 256 k-points) on 16 vCPUs (AMD EPYC), summing to 52 min.", "r²SCAN relaxation in a fixed cell, 9 runs (64 atoms, 3×3×3 k-mesh, spin-polarised): from 3.3 min (4 steps) to 24 min (6 steps) on 16 vCPUs (AMD EPYC), summing to 65 min.", "Together these used 31 vCPU-hours.", "Its runs, timed or not, include those on the perfect crystal, but not any shared ones behind its elements' energies and its competing phases."]}}